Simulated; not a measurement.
{"step": "WOCl4* → WCl4* + O*", "covered_by": "Si*, 18 in the cell, or 14.5 a nm²", "face": "tetragonal WSi₂(112)", "about": "Part of a network of reactions for the thermal atomic layer deposition of WSi2 on itself. The slab was cut from the crystal at rev-vdW-DF2's lattice (a = 3.226, c = 7.858 Å), and is 8.4 Å thick, with its lowest 57% of atoms held and Si outermost. In rev-vdW-DF2 it had the lowest surface energy of 19 endings of 9 low-index faces that aren't polar, each in its smallest cell, at chemical potentials midway between those of the film's equilibria with its two neighbouring solids. In rev-vdW-DF2's tests of this slab with Cl, CO and an adatom, a finer k-mesh than the energies' moved an energy of adsorption by up to 0.005 eV (0.3%), a wider cell (where the site was the same) by 0.04 eV (2.4%), and more held layers by 0.09 eV (5.5%), where the percentages are of those energies' mean size. Its outer atoms shift off their symmetric places, in patterns that lie within 0.02 eV a cell of one another. The film is taken to be this form of the crystal, though it may grow in another, or be amorphous.", "method": "Plane-wave PAW DFT in our DFT code. rev-vdW-DF2 made the structures and vibrations, from starts that learned potentials proposed, and r²SCAN+rVV10, optB88-vdW and RPBE are single points on those structures. optB88-vdW is close kin to rev-vdW-DF2, so their agreement shows little. RPBE has no dispersion, so it binds large fragments too weakly, to the slab and to each other. A star marks what is adsorbed. Energies are electronic, with no zero-point energy unless they say so. PET-MAD ran with D3 dispersion. The slab is W24Si60, with its lowest 48 atoms held, in a cell of 1.24 nm² by 27.5 Å, with a dipole correction. Its k-mesh is 2×2 shifted for structures and 3×3 for energies, which are extrapolated from a Gaussian smearing of 0.2 eV. Each energy had a search for lower electronic states. rev-vdW-DF2's also tested for a magnet, and the other methods have spin only where it found one. In a bond or a structure the slab's atoms are marked (s) and the layer's (l), and z is from the slab's highest atom under the layer alone. Atoms count as bonded within 1.22 times the sum of their covalent radii plus 0.1 Å, and hollows of different stacking aren't told apart. Wavenumbers are with the slab held still, so by the reduced mass the stretch of a bond to one of its atoms is too low, by up to about half where that atom is much the lighter. The layer is held still too, so the stretch of a heavy atom's bond to one of its light atoms can be several times too low. The layer serves as the surface. Its atoms stay near their places in the lowest arrangement found in which all touch the slab, and none of the slab's moves by over about 1.8 Å. Each energy is taken against that layer alone. Whatever the equation names is added to the whole layer. Whether such a layer would form, or last at a process's temperature, isn't tested here. Each reactant and product is at its lowest found, in a cell of its own with the whole layer.", "the_layer_alone_in_rev-vdW-DF2": {"copies_by_their_bonds": {"Si to 1 Si": 7, "Si to 2 Si and 1 W": 6, "Si to 2 Si": 2, "Si to 1 Si and 1 W": 1, "Si to 3 Si and 1 W": 1, "Si to 3 Si": 1}, "contacts_of_bonding_length_between_copies": {"Si–Si": 27}, "it_rebuilds_the_face": "It moves atoms of the slab by up to about 1.4 Å."}, "search": "The learned potential PET-MAD began 18 scans and 40 guesses with the bonds half made, and refined the lowest. DFT tried 2 of its lowest paths, and a lower one may exist. Moves between sites are taken to be faster than the step.", "known_errors": ["Against 15 barriers of small molecules on Ru, Rh, Ir and NiAl, derived from measurements (three are those of functionals that match molecular beams, one of them RPBE), the mean absolute error was 0.41 eV (46% of the mean size) in rev-vdW-DF2, 0.50 (55%) in r²SCAN+rVV10, 0.35 (39%) in optB88-vdW and 0.16 (18%) in RPBE. On average rev-vdW-DF2 put the 7 from the gas 0.56 eV (77%) too low, the 5 splittings on the surface 0.29 eV (31%) too low and the 3 recombinations 0.28 eV (22%) too high. In rev-vdW-DF2, 29 differences between them of over 0.2 eV (0.87 on average) were 58% off, and 86% had the right sign. So rev-vdW-DF2 missed our pass mark (0.2 eV and 25%, with differences under 50% off and 85% right in sign). RPBE met it. Trends between faces are barely tested. No measured case had a halogen, a precursor or a large ligand, or was on Mo or a silicide.", "In all 26 whole reactions that were checked against tabulated enthalpies (of metal halides, carbonyls and RuO₄), all four methods put the way from the gaseous precursor to the film too far uphill, by a mean 1.6 to 1.9 eV a molecule (47% to 57% of the mean size). Their spread doesn't show this error, and how it's shared among the steps is unknown.", "That check is of clean faces. Among spectators only two values were checked, water's binding among O on Ru and CO's barrier to burning among O on Rh (with 0.44 of a layer, against the measured 0.5), and the mean absolute error was 0.18 eV (20% of the mean size) in rev-vdW-DF2, 0.33 (37%) in r²SCAN+rVV10, 0.18 (21%) in optB88-vdW and 0.27 (30%) in RPBE. These are too few for a pass.", "A lower arrangement may exist. A fragment that is no step's reactant has seldom had such a start.", "Of 161 random states and tops on covered faces, a search twice as long from another seed found one lower by over 0.1 eV for 29 (18%), by 1.12 eV at most, and only a higher one for 25. It found one for 1 of the 2 that had none.", "In 14 random cases with no spin in the narrower cells, VASP's r²SCAN+rVV10 gave the saddles' heights over their two ends within 0.008 eV of this program's on average (1.0% of their mean size), and 0.04 eV at worst."], "outcome": "The top is a saddle that was converged on DFT's forces, with a negative curvature along its mode. DFT relaxations from its two sides gave the structures before and after it. Those could stop at 0.05 eV/Å, so either may be a shelf and no true minimum.", "top_above_the_reactants_eV": {"clean": {"r²SCAN+rVV10": 0.97, "optB88-vdW": 1.13, "RPBE": 1.24}}, "top_above_the_free_molecule_eV": {"covered": {"rev-vdW-DF2": -1.37, "r²SCAN+rVV10": -1.65, "optB88-vdW": -1.34, "RPBE": 0.33, "range": "1.98 eV, 169% of their mean size (0.31 eV without RPBE)", "signs": "differ, but only by RPBE's"}, "clean": {"r²SCAN+rVV10": -1.58, "optB88-vdW": -1.28, "RPBE": 0.41}}, "reaction_energy_eV": {"covered": {"rev-vdW-DF2": -1.1, "r²SCAN+rVV10": -1.35, "optB88-vdW": -1.37, "RPBE": -1.36, "range": "0.27 eV, 21% of their mean size (0.27 eV without RPBE)", "signs": "agree"}}, "rise_of_the_top_from_the_clean_face_eV": {"r²SCAN+rVV10": -0.07, "optB88-vdW": -0.07, "RPBE": -0.09, "signs": "agree"}, "rates": {"about": "By transition-state theory, at kT/h over the highest in free energy of the top and the two sides, with no tunnelling, diffusion or count of equivalent paths. Where two fragments meet, a constant is per site, and is to be multiplied by both coverages. The adsorbate's atoms vibrate harmonically on a rigid slab, with imaginary modes and those under 50 cm⁻¹ raised to that, which understates the entropy of what is loosely bound. They leave out the layer's own vibrations and the entropy of its arrangements.", "°C": [200, 300, 400], "from_the_gas": {"about": "Of an ideal gas that is trapped at every collision, and then either leaves or takes this step, on 15 sites a nm².", "collisions_per_site_and_s_at_10_Pa": [4400.0, 4000.0, 3700.0], "log10_chance_per_collision": {"rev-vdW-DF2": [0.0, 0.0, 0.0], "r²SCAN+rVV10": [0.0, 0.0, 0.0], "optB88-vdW": [0.0, 0.0, 0.0], "RPBE": [-9.2, -8.4, -7.8], "range": [9.2, 8.4, 7.8], "range_without_RPBE": [0.0, 0.0, 0.0]}}}, "in_rev-vdW-DF2": {"apart": {"WOCl4*": "W to 4 Si; Cl to 1 Si (×3); O to 1 Si", "WCl4*": "W to 3 Si; Cl to 1 Si (×2)", "O*": "O to 2 Si"}, "along_the_path": {"before": {"eV_against_the_top_on_the_structures_mesh": -0.06, "parting_W1–O6_Å": 2.4, "bonded": "W to 4 Si; Cl to 1 Si (×2); O to 2 Si"}, "top": {"eV_against_the_top_on_the_structures_mesh": 0.0, "parting_W1–O6_Å": 2.88, "bonded": "W to 4 Si; Cl to 1 Si (×2); O to 2 Si"}, "after": {"eV_against_the_top_on_the_structures_mesh": -0.82, "parting_W1–O6_Å": 3.5, "bonded": "W to 5 Si; Cl to 1 Si (×3); O to 2 Si"}}, "at_the_top": {"bonds_to_the_slab_Å": {"W1–Si(l)": [2.59, 2.68, 2.68, 2.86], "Cl4–Si(l)": [2.18], "Cl5–Si(l)": [2.4], "O6–Si(l)": [1.7, 1.75]}, "own_bonds_Å": {"W1–Cl2": 2.36, "W1–Cl3": 2.34, "W1–Cl4": 2.7, "W1–Cl5": 2.52}, "bader_charge_e": -2.54, "bader_charges_e": {"W1": 1.22, "Cl2": -0.52, "Cl3": -0.48, "Cl4": -0.66, "Cl5": -0.55, "O6": -1.55}, "work_function_eV": {"the_layer_alone": 4.77, "with_it": 5.41}, "wavenumbers_cm-1": "7 58 62 79 87 102 115 126 157 164 168 215 245 293 299 333 485 563", "structure_Å": "W1 0.00 0.00 3.28; Cl2 -1.42 1.82 3.77; Cl3 -0.84 -0.73 5.35; Cl4 1.60 -2.04 4.03; Cl5 2.03 1.01 4.39; O6 -2.58 -1.15 2.71; Si(l) -1.08 0.70 0.94; Si(l) -1.23 -2.04 2.05; Si(l) 1.82 1.90 2.18; Si(l) 1.29 -0.17 1.04; Si(l) 1.02 -3.05 2.20; Si(l) -3.30 -0.09 1.60"}}, "notes": ["Past the top further bonds part, to give WCl3* + Cl* + O*, so the path doesn't end at the equation's products."], "doubts": ["Some of these results are doubtful; see the notes after them."], "notes_on_the_results": {"doubts": ["WOCl4* moves distant atoms of the slab or the layer by up to 0.45 Å, so its energy may include a change of the face itself.", "In rev-vdW-DF2 1 of 5 starts of WOCl4* on the clean face didn't stay as they were. The lowest of those became WOCl2* + 2 Cl*, 1.57 eV below the given state, which may be short-lived.", "WCl4* moves an atom of the slab or the layer by 1.5 Å, so it doesn't simply lie on the face as that was cut.", "In rev-vdW-DF2 1 of 5 starts of WCl4* didn't stay as they were. The lowest of those moved an atom of the surface by 1.6 Å, 0.07 eV above the given state.", "O* moves an atom of the slab or the layer by 1.11 Å, so it doesn't simply lie on the face as that was cut.", "In rev-vdW-DF2 1 of 4 starts of O* didn't stay as they were. The lowest of those moved an atom of the surface by 1.7 Å, 0.62 eV above the given state.", "O* on the clean face moves distant atoms of the slab by up to 0.49 Å, so its energy may include a change of the face itself.", "On a rigid slab the saddle has no imaginary mode, so its lowest one is left out of the rates.", "The clean face's top moves distant atoms of the slab by up to 0.54 Å, so its energy may include a change of the face itself."]}, "run_times": ["a search for a fragment's layers with the learned potential PET-MAD (113 atoms): 3,032 s on 16 vCPUs (AMD EPYC).", "anneals by molecular dynamics, and relaxations with a learned potential, and not DFT (102 atoms): 103 s on one shared H100.", "relaxations with a learned potential, and not DFT (102 atoms): 2 s on one shared H100.", "rev-vdW-DF2 relaxation of a slab in our DFT code, 5 runs (102 atoms): 54 to 123 s each on 16 vCPUs (AMD EPYC).", "rev-vdW-DF2 single point on a slab in our DFT code, with a search for lower electronic states, 4 runs (102 to 108 atoms): 28 to 317 s each on 16 vCPUs (AMD EPYC).", "a search for a fragment's poses with the learned potential PET-MAD (108 atoms): 2,324 s on 16 vCPUs (Intel Xeon).", "a search for a step's saddles with the learned potential PET-MAD (108 atoms): 4,266 s on 16 vCPUs (Intel Xeon).", "rev-vdW-DF2 search for a saddle and its ends in our DFT code, with the learned potential PET-MAD choosing the steps (108 atoms): 559 s on 16 vCPUs (AMD EPYC).", "r²SCAN+rVV10 single point on a slab in our DFT code, with a search for lower electronic states, 2 runs (102 to 108 atoms): 154 to 463 s each on 16 vCPUs (AMD EPYC, Intel Xeon).", "optB88-vdW single point on a slab in our DFT code, with a search for lower electronic states, 2 runs (102 to 108 atoms): 45 to 50 s each on 16 vCPUs (AMD EPYC).", "RPBE single point on a slab in our DFT code, with a search for lower electronic states, 2 runs (102 to 108 atoms): 44 to 51 s each on 16 vCPUs (AMD EPYC).", "rev-vdW-DF2 force constants of an adsorbate by finite differences in our DFT code (108 atoms): 864 s on 16 vCPUs (Intel Xeon)."]}